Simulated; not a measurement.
{"material": "amorphous SiO₂ on SiGe₃", "family": "amorphous insulators on silicon, germanium and other cubic channels", "design": {"channel": "SiGe3", "host": "Si", "guest": "Si", "share": 0.5, "nitrogen": 0}, "what": "one periodic stack of amorphous SiO₂ and SiGe₃(001), with two interfaces", "formula": "Ge64O108Si70", "method": "A stack is periodic, with two abrupt interfaces on SiGe₃(001), and has no native oxide, interlayer, hydrogen or fixed charge. The insulator has just enough extra anions to take the electrons of the faces' cut bonds. The channel is an unstrained, ordered cell of eight atoms, and not a random alloy. The insulator was melted and quenched between the faces by the learned potential PET-MAD, with every mass set to 25 u, under restraints that keep the channel whole, its back bonds free of anions, the anions apart and the film unpolarised. Then r²SCAN relaxed it for up to about eight steps at one k-point, with the channel's inner planes held, and lined up the two sides by the potentials at their atoms. The insulator's edges are medians over 6 cells of the glass alone, which PET-MAD quenched and r²SCAN relaxed. They are from PBE0 with 1/ε∞ of exact exchange, in one snapshot of PET-MAD's zero-point and 300 K vibrations. The channel's edges are HSE06's at r²SCAN's lattice, with the valence edge raised as spin–orbit coupling raises r²SCAN's. The code is our DFT code, but for the channel's lattice and spin–orbit shift and the glass's ε∞, which are VASP's.", "check_against_measurements": {"summary": "This method failed its check, against internal photoemission from one group on 12 channels and photoemission from seven groups on silicon. Between channels, a change in the insulator's conduction edge over the channel's valence edge was 0.68 eV off (root mean square), where 0.5 was allowed and predicting no change gives 0.70. A change of insulator was 0.69 eV off for electrons, against 0.64, and 0.87 for holes, against 0.92. Without silica, both were about twice as far off as predicting no change. Against internal photoemission, the conduction edges of insulators other than silica lay 0.5 eV too low on silicon, on average, and 0.5 eV too high on germanium. Barriers for holes were 0.7 eV too high on average, and Al₂O₃'s and HfO₂'s on silicon 0.9 to 2.3 eV too high. Nine of the alloy channels weren't compared, SiGe among them. The channel's gap, which the barrier for electrons subtracts, is unchecked, as are the density, the permittivity and the bonds.", "properties": {}}, "caveats": ["The potential feels no long-range field, and it sets where the ions near the interface end up, and so the interface's dipole. Melting eight pairs again in r²SCAN moved their mean barriers by up to 0.7 eV, and the standard errors leave that out.", "A stack has a gap if r²SCAN gives it over 0.3 eV at its one k-point. The others are averaged in, and the mean is unsound if they are the majority.", "By our own rule, a cell is partly crystallised if its cations' strongest Bragg peak is over half a perfect crystal's. Glassy ones have 0.15 to 0.4 of it, and some lie between.", "The hybrid's gaps of these glasses can miss those of real films by about 2 eV either way. Silica's is 9.9 eV against a measured 8.9 (Afanas'ev and Stesmans, 2000)."], "this_stack": {"electron_barrier_ev": 3.349, "hole_barrier_ev": 5.663, "r2scan_gap_at_one_k_point_ev": 0.487}, "mean_of_all_stacks": {"electron_barrier_ev": 3.938, "hole_barrier_ev": 5.075, "percent_with_a_gap": 80.0}, "partly_crystallised": false, "strongest_bragg_peak_of_the_cations": 0.245, "mean_atom_of_the_channel_faces": {"bonds_to_insulator_anions": 2.062, "bonds_to_insulator_cations": 0.0, "bonds_along_the_face": 0.0, "share_with_under_four_bonds": 0.062}, "largest_force_left_ev_angstrom": 0.09, "quench_ps": 13.8, "structure_from_learned_potential": {"lattice_angstrom": [[11.229, 0.0, 0.0], [0.0, 11.229, 0.0], [0.0, 0.0, 32.188]], "sites_fractional": [["Ge", 0.9956, 0.0266, 0.4453], ["Ge", 0.2276, 0.2248, 0.4391], ["Ge", 0.9621, 0.4689, 0.4319], ["Ge", 0.2549, 0.7529, 0.4249], ["Ge", 0.4608, 0.9586, 0.4409], ["Ge", 0.7661, 0.2428, 0.4323], ["Ge", 0.5365, 0.4842, 0.4317], ["Ge", 0.7776, 0.8079, 0.438], ["Ge", 0.3675, 0.1153, 0.3954], ["Ge", 0.3836, 0.6076, 0.3919], ["Ge", 0.8837, 0.1172, 0.3884], ["Ge", 0.8611, 0.635, 0.395], ["Si", 0.1241, 0.3713, 0.3944], ["Si", 0.1153, 0.8868, 0.393], ["Si", 0.6352, 0.3564, 0.386], ["Si", 0.6237, 0.8858, 0.3939], ["Si", 0.2453, 0.9963, 0.3496], ["Si", 0.2476, 0.4935, 0.3504], ["Si", 0.747, 0.0, 0.349], ["Si", 0.7499, 0.498, 0.3488], ["Ge", 0.0033, 0.2517, 0.3485], ["Ge", 0.0014, 0.7507, 0.3507], ["Ge", 0.4948, 0.24, 0.3495], ["Ge", 0.505, 0.7489, 0.3508], ["Ge", 0.1264, 0.1236, 0.3053], ["Ge", 0.3736, 0.3764, 0.3053], ["Ge", 0.1264, 0.6236, 0.3053], ["Ge", 0.3736, 0.8764, 0.3053], ["Ge", 0.6264, 0.1236, 0.3053], ["Ge", 0.8736, 0.3764, 0.3053], ["Ge", 0.6264, 0.6236, 0.3053], ["Ge", 0.8736, 0.8764, 0.3053], ["Ge", 0.0014, 0.9986, 0.2607], ["Ge", 0.2486, 0.2514, 0.2607], ["Ge", 0.0014, 0.4986, 0.2607], ["Ge", 0.2486, 0.7514, 0.2607], ["Ge", 0.5014, 0.9986, 0.2607], ["Ge", 0.7486, 0.2514, 0.2607], ["Ge", 0.5014, 0.4986, 0.2607], ["Ge", 0.7486, 0.7514, 0.2607], ["Ge", 0.3736, 0.1236, 0.2171], ["Ge", 0.3736, 0.6236, 0.2171], ["Ge", 0.8736, 0.1236, 0.2171], ["Ge", 0.8736, 0.6236, 0.2171], ["Si", 0.1264, 0.3764, 0.2171], ["Si", 0.1264, 0.8764, 0.2171], ["Si", 0.6264, 0.3764, 0.2171], ["Si", 0.6264, 0.8764, 0.2171], ["Si", 0.2486, 0.9986, 0.1744], ["Si", 0.2486, 0.4986, 0.1744], ["Si", 0.7486, 0.9986, 0.1744], ["Si", 0.7486, 0.4986, 0.1744], ["Ge", 0.0014, 0.2514, 0.1744], ["Ge", 0.0014, 0.7514, 0.1744], ["Ge", 0.5014, 0.2514, 0.1744], ["Ge", 0.5014, 0.7514, 0.1744], ["Ge", 0.1264, 0.1236, 0.1308], ["Ge", 0.3736, 0.3764, 0.1308], ["Ge", 0.1264, 0.6236, 0.1308], ["Ge", 0.3736, 0.8764, 0.1308], ["Ge", 0.6264, 0.1236, 0.1308], ["Ge", 0.8736, 0.3764, 0.1308], ["Ge", 0.6264, 0.6236, 0.1308], ["Ge", 0.8736, 0.8764, 0.1308], ["Ge", 0.0007, 0.004, 0.0901], ["Ge", 0.2523, 0.2511, 0.0872], ["Ge", 0.001, 0.4944, 0.0844], ["Ge", 0.2424, 0.7592, 0.0866], ["Ge", 0.5013, 0.0033, 0.0851], ["Ge", 0.7406, 0.266, 0.0827], ["Ge", 0.4949, 0.51, 0.0834], ["Ge", 0.7436, 0.7507, 0.0863], ["Ge", 0.3805, 0.139, 0.0412], ["Ge", 0.3538, 0.6305, 0.0401], ["Ge", 0.8763, 0.1271, 0.0482], ["Ge", 0.8657, 0.6198, 0.0426], ["Si", 0.131, 0.3667, 0.0432], ["Si", 0.1374, 0.9052, 0.0464], ["Si", 0.6228, 0.4068, 0.0347], ["Si", 0.6197, 0.8728, 0.042], ["Si", 0.2843, 0.0077, 0.9904], ["Si", 0.2483, 0.484, 0.9992], ["Si", 0.7739, 0.9833, 0.0103], ["Si", 0.7296, 0.5472, 0.9885], ["Ge", 0.0172, 0.2253, 0.0008], ["Ge", 0.9818, 0.7844, 0.0172], ["Ge", 0.4759, 0.3014, 0.9915], ["Ge", 0.4569, 0.7808, 0.9951], ["Si", 0.8493, 0.6792, 0.6963], ["O", 0.4057, 0.9308, 0.9937], ["O", 0.5317, 0.3002, 0.9389], ["O", 0.1703, 0.5145, 0.8872], ["O", 0.6663, 0.4224, 0.5625], ["O", 0.1561, 0.5404, 0.9649], ["Si", 0.266, 0.9926, 0.8505], ["O", 0.5243, 0.2433, 0.6875], ["O", 0.4273, 0.2583, 0.7862], ["Si", 0.595, 0.6885, 0.8424], ["O", 0.1415, 0.0995, 0.4534], ["O", 0.3556, 0.4046, 0.9799], ["O", 0.6986, 0.6153, 0.6074], ["O", 0.0435, 0.7375, 0.9674], ["O", 0.94, 0.3774, 0.8964], ["O", 0.6086, 0.2231, 0.6131], ["Si", 0.2255, 0.3894, 0.8734], ["Si", 0.7925, 0.4224, 0.683], ["O", 0.811, 0.2976, 0.7976], ["O", 0.5739, 0.6758, 0.7491], ["Si", 0.0967, 0.9621, 0.6023], ["Si", 0.6926, 0.0113, 0.9261], ["O", 0.3224, 0.6896, 0.7684], ["O", 0.7913, 0.9626, 0.5315], ["O", 0.7963, 0.9807, 0.8921], ["O", 0.8717, 0.884, 0.9957], ["O", 0.3517, 0.6461, 0.8677], ["O", 0.6832, 0.8738, 0.7671], ["O", 0.1592, 0.0928, 0.6017], ["Si", 0.7132, 0.3725, 0.8253], ["Si", 0.0905, 0.4569, 0.7959], ["O", 0.7238, 0.1393, 0.4724], ["O", 0.3798, 0.075, 0.7342], ["Si", 0.6287, 0.1876, 0.5648], ["Si", 0.922, 0.498, 0.8684], ["O", 0.4102, 0.436, 0.5403], ["Si", 0.0344, 0.8679, 0.8136], ["Si", 0.417, 0.5249, 0.8522], ["O", 0.79, 0.0505, 0.7344], ["O", 0.4092, 0.88, 0.5711], ["O", 0.5473, 0.2654, 0.5347], ["O", 0.6339, 0.8879, 0.9437], ["O", 0.1596, 0.7695, 0.7168], ["O", 0.9445, 0.944, 0.7854], ["O", 0.1787, 0.7326, 0.9107], ["O", 0.8894, 0.7576, 0.5542], ["Si", 0.846, 0.8865, 0.5693], ["O", 0.1479, 0.9474, 0.8267], ["O", 0.7149, 0.6904, 0.8153], ["O", 0.4876, 0.9836, 0.4945], ["Si", 0.66, 0.0016, 0.7462], ["O", 0.2687, 0.6887, 0.5368], ["O", 0.3111, 0.7513, 0.6171], ["O", 0.5489, 0.3927, 0.4756], ["O", 0.1497, 0.5514, 0.764], ["O", 0.8438, 0.3186, 0.7131], ["O", 0.8842, 0.5233, 0.5741], ["O", 0.7609, 0.2567, 0.9257], ["O", 0.823, 0.6939, 0.7455], ["O", 0.3604, 0.052, 0.818], ["Si", 0.1815, 0.6916, 0.7593], ["O", 0.3041, 0.2833, 0.4827], ["O", 0.732, 0.7347, 0.6749], ["O", 0.7793, 0.4802, 0.9473], ["O", 0.613, 0.4088, 0.7908], ["Si", 0.1066, 0.5946, 0.9214], ["Si", 0.1891, 0.1601, 0.926], ["O", 0.6547, 0.5884, 0.4409], ["O", 0.5451, 0.7766, 0.6317], ["Si", 0.2734, 0.167, 0.5841], ["O", 0.1803, 0.6601, 0.4614], ["Si", 0.473, 0.3938, 0.7785], ["Si", 0.4229, 0.8404, 0.6253], ["O", 0.5706, 0.0508, 0.5654], ["O", 0.6586, 0.661, 0.9658], ["O", 0.0415, 0.6217, 0.5235], ["Si", 0.5526, 0.4196, 0.5273], ["Si", 0.4345, 0.1157, 0.7798], ["Si", 0.0647, 0.8474, 0.6892], ["O", 0.3689, 0.4093, 0.8765], ["O", 0.2017, 0.4714, 0.5104], ["O", 0.8211, 0.7651, 0.917], ["O", 0.7866, 0.4785, 0.8502], ["O", 0.4067, 0.7433, 0.9412], ["Si", 0.8105, 0.0953, 0.5116], ["Si", 0.4897, 0.259, 0.6377], ["Si", 0.4444, 0.9697, 0.7074], ["Si", 0.2934, 0.3671, 0.524], ["O", 0.5792, 0.5757, 0.5187], ["O", 0.5861, 0.9928, 0.7028], ["Si", 0.9292, 0.0295, 0.7459], ["O", 0.945, 0.0995, 0.4934], ["O", 0.3284, 0.8814, 0.8756], ["Si", 0.7002, 0.732, 0.7672], ["Si", 0.7557, 0.4866, 0.5941], ["O", 0.9434, 0.8228, 0.8495], ["Si", 0.1757, 0.611, 0.5081], ["O", 0.449, 0.4309, 0.7307], ["O", 0.9704, 0.597, 0.9037], ["O", 0.1936, 0.2937, 0.9082], ["O", 0.4944, 0.7618, 0.8157], ["O", 0.1213, 0.8972, 0.6465], ["Si", 0.5286, 0.3909, 0.6919], ["O", 0.0015, 0.5226, 0.8281], ["Si", 0.106, 0.839, 0.9397], ["O", 0.8737, 0.5408, 0.6882], ["Si", 0.6852, 0.7445, 0.6278], ["O", 0.5566, 0.5539, 0.8556], ["Si", 0.9065, 0.6228, 0.5388], ["O", 0.0093, 0.9663, 0.7105], ["O", 0.4756, 0.406, 0.6443], ["O", 0.8165, 0.5888, 0.5011], ["O", 0.2952, 0.1238, 0.9581], ["Si", 0.8547, 0.3587, 0.9368], ["O", 0.013, 0.3774, 0.7653], ["O", 0.9269, 0.3386, 0.9788], ["O", 0.6083, 0.7496, 0.8865], ["O", 0.7861, 0.3994, 0.6333], ["O", 0.6013, 0.1017, 0.9043], ["O", 0.6576, 0.4501, 0.6981], ["O", 0.7463, 0.8556, 0.6043], ["O", 0.2102, 0.0817, 0.8846], ["O", 0.9572, 0.9598, 0.5904], ["Si", 0.277, 0.7923, 0.5699], ["Si", 0.6797, 0.6297, 0.4894], ["Si", 0.3316, 0.755, 0.8991], ["O", 0.1784, 0.3742, 0.8256], ["O", 0.6928, 0.7736, 0.4841], ["O", 0.0942, 0.7525, 0.793], ["O", 0.9718, 0.1622, 0.7563], ["O", 0.0099, 0.9164, 0.9159], ["Si", 0.6273, 0.2449, 0.9069], ["O", 0.7404, 0.0648, 0.9698], ["O", 0.3698, 0.1944, 0.6209], ["O", 0.0683, 0.1499, 0.9542], ["Si", 0.6819, 0.7583, 0.9289], ["O", 0.2344, 0.2889, 0.5616], ["O", 0.8668, 0.356, 0.4518], ["Si", 0.4542, 0.7437, 0.767], ["O", 0.1668, 0.8811, 0.5673], ["O", 0.3956, 0.9406, 0.6601], ["Si", 0.9036, 0.2891, 0.7582], ["O", 0.3371, 0.0851, 0.5487], ["O", 0.9011, 0.8912, 0.4545], ["O", 0.9597, 0.7546, 0.679], ["O", 0.3622, 0.8391, 0.4522], ["Si", 0.4545, 0.0066, 0.5417], ["O", 0.768, 0.1795, 0.5507], ["O", 0.6369, 0.2983, 0.8602], ["O", 0.2066, 0.9201, 0.958], ["O", 0.3957, 0.4909, 0.804], ["O", 0.4316, 0.8568, 0.7377], ["Si", 0.89, 0.871, 0.8925], ["O", 0.576, 0.0773, 0.7785]]}, "structure_after_r2scan": {"lattice_angstrom": [[11.229, 0.0, 0.0], [0.0, 11.229, 0.0], [0.0, 0.0, 32.188]], "sites_fractional": [["Ge", 0.9941, 0.0212, 0.4432], ["Ge", 0.2248, 0.2208, 0.4376], ["Ge", 0.9544, 0.4635, 0.4255], ["Ge", 0.251, 0.7552, 0.4255], ["Ge", 0.4584, 0.9582, 0.4396], ["Ge", 0.7609, 0.244, 0.4305], ["Ge", 0.5282, 0.4856, 0.4296], ["Ge", 0.7738, 0.8053, 0.4378], ["Ge", 0.3665, 0.1149, 0.3948], ["Ge", 0.3763, 0.6094, 0.3927], ["Ge", 0.8799, 0.1173, 0.3887], ["Ge", 0.86, 0.6381, 0.3944], ["Si", 0.1245, 0.3691, 0.3937], ["Si", 0.115, 0.8869, 0.3932], ["Si", 0.6296, 0.3586, 0.3857], ["Si", 0.6219, 0.8853, 0.3942], ["Si", 0.2444, 0.9957, 0.3491], ["Si", 0.2469, 0.4939, 0.3496], ["Si", 0.7454, 0.9994, 0.3485], ["Si", 0.7494, 0.4972, 0.3485], ["Ge", 0.0009, 0.2501, 0.3478], ["Ge", 0.0022, 0.7511, 0.3501], ["Ge", 0.4938, 0.2388, 0.3485], ["Ge", 0.503, 0.7479, 0.351], ["Ge", 0.1264, 0.1236, 0.3053], ["Ge", 0.3736, 0.3764, 0.3053], ["Ge", 0.1264, 0.6236, 0.3053], ["Ge", 0.3736, 0.8764, 0.3053], ["Ge", 0.6264, 0.1236, 0.3053], ["Ge", 0.8736, 0.3764, 0.3053], ["Ge", 0.6264, 0.6236, 0.3053], ["Ge", 0.8736, 0.8764, 0.3053], ["Ge", 0.0014, 0.9986, 0.2607], ["Ge", 0.2486, 0.2514, 0.2607], ["Ge", 0.0014, 0.4986, 0.2607], ["Ge", 0.2486, 0.7514, 0.2607], ["Ge", 0.5014, 0.9986, 0.2607], ["Ge", 0.7486, 0.2514, 0.2607], ["Ge", 0.5014, 0.4986, 0.2607], ["Ge", 0.7486, 0.7514, 0.2607], ["Ge", 0.3736, 0.1236, 0.2171], ["Ge", 0.3736, 0.6236, 0.2171], ["Ge", 0.8736, 0.1236, 0.2171], ["Ge", 0.8736, 0.6236, 0.2171], ["Si", 0.1264, 0.3764, 0.2171], ["Si", 0.1264, 0.8764, 0.2171], ["Si", 0.6264, 0.3764, 0.2171], ["Si", 0.6264, 0.8764, 0.2171], ["Si", 0.2486, 0.9986, 0.1744], ["Si", 0.2486, 0.4986, 0.1744], ["Si", 0.7486, 0.9986, 0.1744], ["Si", 0.7486, 0.4986, 0.1744], ["Ge", 0.0014, 0.2514, 0.1744], ["Ge", 0.0014, 0.7514, 0.1744], ["Ge", 0.5014, 0.2514, 0.1744], ["Ge", 0.5014, 0.7514, 0.1744], ["Ge", 0.1264, 0.1236, 0.1308], ["Ge", 0.3736, 0.3764, 0.1308], ["Ge", 0.1264, 0.6236, 0.1308], ["Ge", 0.3736, 0.8764, 0.1308], ["Ge", 0.6264, 0.1236, 0.1308], ["Ge", 0.8736, 0.3764, 0.1308], ["Ge", 0.6264, 0.6236, 0.1308], ["Ge", 0.8736, 0.8764, 0.1308], ["Ge", 0.0011, 0.0041, 0.09], ["Ge", 0.2541, 0.2496, 0.0872], ["Ge", 1.0, 0.4929, 0.0845], ["Ge", 0.2426, 0.7582, 0.0864], ["Ge", 0.5006, 0.0032, 0.085], ["Ge", 0.7423, 0.2647, 0.0829], ["Ge", 0.4943, 0.5082, 0.083], ["Ge", 0.7441, 0.7484, 0.0863], ["Ge", 0.3769, 0.133, 0.0399], ["Ge", 0.3514, 0.6264, 0.039], ["Ge", 0.8746, 0.1244, 0.0472], ["Ge", 0.8659, 0.6173, 0.0419], ["Si", 0.1297, 0.3635, 0.0431], ["Si", 0.1377, 0.9051, 0.0457], ["Si", 0.6229, 0.4019, 0.034], ["Si", 0.6204, 0.8716, 0.0423], ["Si", 0.2817, 0.9991, 0.9907], ["Si", 0.248, 0.4756, 0.9982], ["Si", 0.7752, 0.9773, 0.0097], ["Si", 0.7308, 0.541, 0.9888], ["Ge", 0.0161, 0.2219, 0.0001], ["Ge", 0.9832, 0.7821, 0.0187], ["Ge", 0.4765, 0.2936, 0.9913], ["Ge", 0.4589, 0.7774, 0.9969], ["Si", 0.8399, 0.6735, 0.6932], ["O", 0.407, 0.9259, 0.9927], ["O", 0.5275, 0.2874, 0.9375], ["O", 0.1725, 0.4994, 0.882], ["O", 0.6608, 0.4137, 0.5595], ["O", 0.1587, 0.5235, 0.961], ["Si", 0.2629, 0.9743, 0.8516], ["O", 0.5085, 0.2338, 0.6838], ["O", 0.4205, 0.2496, 0.7882], ["Si", 0.5929, 0.6736, 0.8416], ["O", 0.1375, 0.0984, 0.4528], ["O", 0.3554, 0.3958, 0.9795], ["O", 0.6781, 0.6055, 0.6065], ["O", 0.0483, 0.7268, 0.9706], ["O", 0.937, 0.3684, 0.8953], ["O", 0.594, 0.2261, 0.6097], ["Si", 0.2247, 0.3721, 0.8685], ["Si", 0.7794, 0.4141, 0.6807], ["O", 0.8096, 0.2897, 0.7947], ["O", 0.5643, 0.6677, 0.7473], ["Si", 0.0837, 0.9598, 0.6002], ["Si", 0.6945, 0.0002, 0.9252], ["O", 0.3109, 0.6899, 0.7699], ["O", 0.7818, 0.9578, 0.5279], ["O", 0.8008, 0.967, 0.8924], ["O", 0.8728, 0.8786, 0.9951], ["O", 0.3563, 0.6317, 0.8706], ["O", 0.6722, 0.8641, 0.7687], ["O", 0.1455, 0.0909, 0.5984], ["Si", 0.7119, 0.3616, 0.8236], ["Si", 0.0881, 0.4454, 0.792], ["O", 0.719, 0.1419, 0.4712], ["O", 0.3732, 0.0678, 0.7358], ["Si", 0.621, 0.1832, 0.5624], ["Si", 0.9217, 0.4868, 0.8662], ["O", 0.4066, 0.4251, 0.5412], ["Si", 0.029, 0.855, 0.813], ["Si", 0.4168, 0.512, 0.8521], ["O", 0.783, 0.041, 0.7384], ["O", 0.3976, 0.8812, 0.5707], ["O", 0.5446, 0.2576, 0.5299], ["O", 0.6334, 0.8775, 0.942], ["O", 0.1573, 0.7596, 0.7126], ["O", 0.9465, 0.9506, 0.7897], ["O", 0.1821, 0.7167, 0.9113], ["O", 0.8917, 0.7547, 0.5494], ["Si", 0.8382, 0.8798, 0.5648], ["O", 0.1521, 0.9159, 0.8273], ["O", 0.7092, 0.6741, 0.8126], ["O", 0.4838, 0.9857, 0.4935], ["Si", 0.652, 0.9932, 0.7485], ["O", 0.2619, 0.6845, 0.5376], ["O", 0.3017, 0.7529, 0.6174], ["O", 0.5348, 0.3917, 0.473], ["O", 0.1478, 0.5429, 0.7613], ["O", 0.8346, 0.3108, 0.7101], ["O", 0.8716, 0.5257, 0.5746], ["O", 0.758, 0.2527, 0.927], ["O", 0.8134, 0.6928, 0.7421], ["O", 0.3527, 0.0416, 0.8193], ["Si", 0.1729, 0.6844, 0.7562], ["O", 0.3023, 0.2753, 0.4816], ["O", 0.7261, 0.733, 0.6711], ["O", 0.7803, 0.4778, 0.9465], ["O", 0.6087, 0.3961, 0.7898], ["Si", 0.1126, 0.5773, 0.9175], ["Si", 0.1824, 0.147, 0.9245], ["O", 0.6499, 0.585, 0.4396], ["O", 0.536, 0.7771, 0.6301], ["Si", 0.2584, 0.1667, 0.5802], ["O", 0.1637, 0.6765, 0.4632], ["Si", 0.4677, 0.3837, 0.7784], ["Si", 0.4139, 0.8418, 0.6247], ["O", 0.5591, 0.0481, 0.5657], ["O", 0.6563, 0.6538, 0.9668], ["O", 0.0398, 0.5991, 0.5259], ["Si", 0.5463, 0.4131, 0.5246], ["Si", 0.4268, 0.1069, 0.7817], ["Si", 0.0565, 0.8368, 0.6872], ["O", 0.3681, 0.391, 0.873], ["O", 0.2126, 0.4744, 0.5026], ["O", 0.8208, 0.7502, 0.9175], ["O", 0.786, 0.4682, 0.8481], ["O", 0.4107, 0.7321, 0.9428], ["Si", 0.8049, 0.0921, 0.5094], ["Si", 0.4739, 0.2571, 0.6342], ["Si", 0.4385, 0.9648, 0.7081], ["Si", 0.2897, 0.3643, 0.5211], ["O", 0.576, 0.5691, 0.5171], ["O", 0.5804, 0.9882, 0.7047], ["Si", 0.9237, 0.0207, 0.747], ["O", 0.9396, 0.0934, 0.4918], ["O", 0.3334, 0.8681, 0.8766], ["Si", 0.6909, 0.7227, 0.7656], ["Si", 0.7432, 0.4816, 0.5923], ["O", 0.9392, 0.8069, 0.8487], ["Si", 0.1707, 0.6099, 0.507], ["O", 0.4392, 0.4172, 0.7307], ["O", 0.9759, 0.5866, 0.9006], ["O", 0.1886, 0.2758, 0.9024], ["O", 0.49, 0.7466, 0.8156], ["O", 0.107, 0.8991, 0.6455], ["Si", 0.5147, 0.3802, 0.6905], ["O", 0.9998, 0.507, 0.8253], ["Si", 0.1092, 0.8227, 0.9411], ["O", 0.8578, 0.5337, 0.6866], ["Si", 0.6737, 0.7382, 0.6246], ["O", 0.557, 0.5384, 0.8553], ["Si", 0.9024, 0.6163, 0.5372], ["O", 0.9952, 0.9453, 0.7125], ["O", 0.4599, 0.4029, 0.6437], ["O", 0.814, 0.5814, 0.4992], ["O", 0.2873, 0.1142, 0.9571], ["Si", 0.8531, 0.3546, 0.9365], ["O", 0.0087, 0.3708, 0.7603], ["O", 0.9268, 0.3361, 0.9781], ["O", 0.6104, 0.7342, 0.8857], ["O", 0.7733, 0.393, 0.6312], ["O", 0.6062, 0.0917, 0.9026], ["O", 0.6447, 0.4372, 0.6968], ["O", 0.7366, 0.8423, 0.5984], ["O", 0.1991, 0.0599, 0.8848], ["O", 0.9446, 0.9556, 0.5881], ["Si", 0.2676, 0.7903, 0.5698], ["Si", 0.6767, 0.6235, 0.4878], ["Si", 0.336, 0.7431, 0.901], ["O", 0.1766, 0.36, 0.8205], ["O", 0.6902, 0.7673, 0.4839], ["O", 0.073, 0.7434, 0.786], ["O", 0.9685, 0.1555, 0.7511], ["O", 0.0133, 0.8956, 0.9153], ["Si", 0.6273, 0.2353, 0.9064], ["O", 0.7398, 0.0557, 0.9687], ["O", 0.354, 0.1941, 0.6174], ["O", 0.0614, 0.1451, 0.9527], ["Si", 0.6808, 0.7468, 0.9287], ["O", 0.2202, 0.2896, 0.5579], ["O", 0.8649, 0.357, 0.4499], ["Si", 0.4461, 0.7356, 0.7669], ["O", 0.155, 0.8757, 0.5667], ["O", 0.3898, 0.9399, 0.6605], ["Si", 0.899, 0.2816, 0.7543], ["O", 0.3256, 0.0836, 0.546], ["O", 0.9011, 0.8835, 0.4532], ["O", 0.9559, 0.7399, 0.6758], ["O", 0.36, 0.8399, 0.4525], ["Si", 0.445, 0.0071, 0.5401], ["O", 0.7614, 0.1712, 0.55], ["O", 0.64, 0.2868, 0.8592], ["O", 0.2108, 0.9057, 0.9573], ["O", 0.3946, 0.4864, 0.8032], ["O", 0.4257, 0.8495, 0.7375], ["Si", 0.8913, 0.8546, 0.8928], ["O", 0.568, 0.0681, 0.7808]]}, "definitions": "The barrier for holes is the channel's valence edge less the insulator's, and that for electrons is the insulator's conduction edge less the channel's. By our own rule, the glass's valence edge passes over one filled level for every 20 anions, which in oxides usually puts it 0.2 to 0.7 eV under the highest, and with nitrogen can put it further. Its conduction edge passes over up to as many empty levels that are spread over fewer than ten atoms.", "run_times": ["r²SCAN and HSE06 on the channel's crystal in our DFT code (8 atoms): 227 s on 16 vCPUs (AMD EPYC).", "melt, quench and vibrations of the glass with PET-MAD, 6 runs (117 atoms): 2,438 to 2,602 s each on 4 vCPUs (AMD EPYC).", "r²SCAN relaxation of the glass in our DFT code, 6 runs (117 atoms): 114 to 294 s each on 16 vCPUs (AMD EPYC, Intel Xeon).", "levels of the glass in our DFT code, once with HSE06 and twice with dielectric-dependent PBE0, 6 runs (117 atoms): 205 to 374 s each on 16 vCPUs (AMD EPYC, Intel Xeon).", "melt and quench of the insulator on the channel with PET-MAD, 10 runs (242 atoms): 993 to 1,383 s each on 16 vCPUs (AMD EPYC).", "r²SCAN relaxation of the stack in our DFT code, 10 runs (242 atoms): 190 to 1,127 s each on 16 vCPUs (AMD EPYC, Intel Xeon)."]}